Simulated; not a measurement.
{"material": "amorphous SiO₂/largely crystalline HfO₂ with an oxide layer of 75% Y and 25% Mo", "family": "dipole layers between amorphous silica and largely crystalline hafnia", "design": {"dopant": "Y", "codopant": "Mo", "share": 25}, "added_cations_1e14_per_cm2": {"Mo": 1.81, "Y": 5.44}, "method": "Learned potentials made this structure. NEP89 quenched the two films, and PET-MAD relaxed them, and then, with every mass set to 25 u, melted the middle of the stack at 5000 K, held it at 3200 K for 4.5 ps, cooled it to 1400 K in 9 ps and then to 100 K, and relaxed it. r²SCAN at 500 eV (PAW, Γ point, dipole correction) then relaxed it for up to 12 steps, towards 0.12 eV/Å. Atoms tagged 0 stayed where the potentials put them, and those tagged 2 moved as one body. The undoped stacks' and crystalline oxides' values were calculated beforehand in the DFT code, with the same PAW files. A threshold shift is the vacuum step of a blank, which is the same stack with a layer of HfO₂, less this stack's.", "check_against_measurements": "This method missed its check: for six elements, differences between mean shifts were 0.32 V off, where 0.25 was allowed and predicting no change gives 0.44. That supports a large change's direction, and not its size. The other quantities are unchecked. No measured shift was compared for Mo. Measured with Y alone, in other stacks: −0.14 V for 0.1 nm of its oxide, and −0.22 V for 0.7 nm (Zheng et al., IEEE Transactions on Electron Devices, 2022).", "limits": "There is no silicon channel, gate metal or fixed charge, and the layer was put at the interface by hand. The potentials have no explicit long-range electrostatics. PET-MAD's energies favour large dipoles more than r²SCAN's do, so it probably exaggerates differences between layers. The slab's free faces can set its gap. The melt's height is fixed by an assumed volume for each oxide, which the added thickness mostly repeats.", "note": "This is one small glass. Its step scatters from glass to glass by 0.6 to 1.2 V, depending on the layer, so only the mean of many is a prediction. A state's shares are as the DFT code divides it among the atoms, and another division would give other shares.", "zero_of_the_shifts": "The blank only adds HfO₂ to HfO₂, which should shift nothing, yet its vacuum step lies 0.26 ± 0.05 V from that of the stack with no layer, for an unknown cause. So the zero of these shifts is unsure by about that much, and those from the blank were mostly more negative than the measured ones.", "threshold_shift_of_all_cells_V": {"mean": -0.419, "standard_error": 0.08, "cells": 128, "mean_from_the_stack_with_no_layer": -0.154}, "r2SCAN": {"vacuum_step_hafnia_less_silica_eV": -0.191, "slab_gap_eV": 0.874, "highest_filled_state_shares": {"O": 0.94, "Si": 0.0, "Hf": 0.05, "Y": 0.0, "Mo": 0.0}, "lowest_empty_state_shares": {"O": 0.34, "Si": 0.03, "Hf": 0.0, "Y": 0.0, "Mo": 0.63}, "threshold_shift_V": -1.398, "largest_force_left_eV_per_angstrom": 0.064, "dopants": {"Mo": {"effective_coordination_number": 4.2, "oxygen_bond_angstrom": 1.791, "share_of_its_oxygens_on_Si": 0.56, "share_of_its_oxygens_on_Hf": 0.0}, "Y": {"effective_coordination_number": 5.12, "oxygen_bond_angstrom": 2.227, "share_of_its_oxygens_on_Si": 0.36, "share_of_its_oxygens_on_Hf": 0.54}}, "Si_O_Si_bridges": 41, "oxygens_on_one_Si": 14, "O_O_bonds": 0}, "structure_from_the_learned_potentials": {"cell_angstrom": [10.5, 10.5, 30.0], "elements": "O Si O O Si O O O O O O O Si Si O O Si Si O O Si O O O O O O Si Si O Si Si O Si Si Si O Si O O O Si Si O O O O O Si Si O O Si Si O O O O O O Si O O O O Si O O O O Si O O O O Hf O O Hf O O O O O O O Hf O O O O O O Hf O O O O Hf O O O Hf Hf O O Hf Hf O O O O O O O O Hf O Hf O Hf Hf O Hf O Hf O Hf O Hf Hf O Hf O O Hf O Hf Hf O O Hf O Hf O O O O Y O O Y O O O O O Y Y O Y O O Y Mo Mo O", "tags": "11101010001001110000010010011111101100010101111100010010000101001011001012222211221111222121212211221211112221111112122212222121211121212221121111111111111111111111111", "positions_angstrom": [[2.583, 5.319, 10.398], [1.902, 5.744, 11.81], [1.33, 0.223, 10.758], [10.174, 3.996, 5.452], [6.275, 1.247, 12.03], [6.128, 1.006, 5.93], [5.728, 1.358, 10.495], [4.032, 7.667, 8.553], [0.287, 7.834, 7.768], [8.171, 8.088, 8.117], [5.352, 0.093, 12.743], [9.475, 1.37, 5.843], [5.433, 10.312, 6.824], [3.336, 4.025, 9.764], [9.994, 8.919, 10.105], [10.065, 7.476, 14.643], [9.619, 8.668, 8.518], [2.504, 10.096, 7.086], [2.319, 4.42, 5.83], [2.261, 8.677, 6.284], [0.765, 8.012, 6.223], [7.11, 6.97, 10.303], [1.303, 0.606, 6.713], [10.314, 9.224, 5.612], [7.95, 7.263, 12.992], [5.412, 8.695, 6.506], [7.575, 3.194, 5.754], [3.155, 2.804, 13.772], [4.605, 9.215, 12.225], [4.761, 3.964, 10.553], [6.771, 6.898, 11.929], [0.922, 9.095, 10.998], [9.934, 3.998, 10.04], [4.936, 7.294, 7.249], [5.292, 4.083, 12.091], [1.777, 1.738, 11.231], [6.409, 2.52, 8.056], [6.594, 1.3, 9.117], [6.242, 6.45, 7.696], [2.481, 2.645, 10.073], [8.523, 5.543, 8.676], [8.532, 7.798, 14.468], [10.264, 0.127, 6.497], [8.107, 1.168, 9.621], [0.26, 2.294, 11.566], [3.484, 9.141, 13.359], [6.208, 5.396, 12.245], [5.603, 7.957, 12.26], [9.132, 2.937, 6.16], [0.816, 5.0, 6.084], [6.099, 10.469, 8.307], [2.005, 8.066, 10.378], [6.217, 2.586, 6.431], [9.75, 4.507, 8.55], [2.56, 6.716, 12.811], [9.269, 3.171, 7.764], [0.504, 5.069, 7.682], [4.152, 6.164, 6.372], [0.719, 6.55, 5.52], [4.194, 9.376, 10.665], [3.755, 4.588, 6.603], [8.902, 2.58, 18.722], [2.544, 9.824, 8.678], [3.454, 4.271, 8.167], [0.256, 5.994, 11.501], [7.463, 6.754, 8.689], [4.056, 4.05, 13.149], [7.748, 0.795, 12.4], [3.888, 0.28, 6.683], [4.923, 3.544, 6.104], [3.273, 8.684, 9.55], [9.679, 10.195, 7.96], [9.15, 0.736, 20.845], [2.752, 2.411, 22.528], [0.027, 2.403, 22.723], [4.157, 7.652, 23.018], [2.785, 0.654, 24.479], [8.036, 0.655, 24.48], [10.237, 4.201, 18.911], [6.744, 7.717, 20.488], [0.02, 5.899, 22.727], [8.03, 4.154, 24.494], [3.334, 6.062, 18.47], [6.688, 0.805, 20.13], [3.57, 4.224, 20.738], [1.357, 7.779, 20.913], [9.403, 4.15, 23.018], [2.78, 4.151, 24.489], [0.346, 0.648, 24.538], [8.979, 4.181, 12.887], [2.744, 5.897, 22.531], [4.943, 8.211, 16.47], [7.994, 5.897, 22.533], [7.647, 5.973, 20.324], [8.003, 2.413, 22.533], [0.027, 9.398, 22.719], [6.737, 9.404, 18.437], [1.58, 0.433, 20.082], [1.494, 2.402, 24.111], [8.033, 7.65, 24.484], [3.899, 9.386, 18.705], [5.592, 7.657, 24.548], [3.036, 7.952, 17.309], [6.6, 7.702, 17.383], [5.392, 0.855, 16.844], [7.736, 1.893, 15.229], [4.156, 4.154, 23.018], [6.745, 2.405, 24.115], [5.273, 9.402, 22.726], [1.526, 8.45, 18.526], [6.381, 6.056, 18.439], [9.148, 7.593, 20.968], [9.048, 6.041, 18.829], [9.172, 4.155, 20.868], [2.372, 6.609, 15.889], [0.342, 7.651, 24.543], [2.749, 2.174, 20.369], [5.596, 0.654, 24.541], [9.408, 7.648, 23.015], [5.589, 4.154, 24.547], [7.813, 9.389, 20.317], [4.162, 0.656, 23.014], [2.781, 7.65, 24.486], [6.74, 5.903, 24.118], [5.278, 2.406, 22.725], [7.873, 2.485, 20.454], [5.27, 5.905, 22.732], [2.676, 9.281, 20.385], [2.751, 9.401, 22.53], [2.649, 6.117, 20.478], [2.461, 4.714, 16.382], [8.284, 9.475, 14.549], [1.493, 9.398, 24.11], [4.16, 1.796, 14.587], [8.003, 9.401, 22.531], [10.45, 7.507, 19.454], [0.339, 4.149, 24.544], [9.413, 0.65, 23.013], [6.743, 9.402, 24.112], [9.813, 0.507, 16.591], [0.888, 5.632, 19.735], [1.489, 5.898, 24.115], [3.919, 7.631, 20.904], [5.194, 0.399, 18.814], [0.467, 9.063, 12.488], [2.203, 3.458, 14.883], [6.619, 4.094, 20.243], [0.761, 4.378, 17.226], [1.582, 8.073, 14.201], [2.514, 9.318, 15.913], [4.411, 4.087, 16.721], [4.905, 4.458, 18.854], [6.112, 2.768, 12.607], [1.513, 4.26, 12.534], [7.647, 7.334, 15.757], [4.186, 2.241, 18.949], [10.146, 1.064, 13.884], [10.302, 0.77, 18.885], [4.332, 10.102, 15.19], [9.369, 9.229, 19.018], [5.714, 2.643, 15.742], [3.99, 0.501, 20.869], [1.088, 2.8, 19.456], [9.354, 0.569, 11.168], [10.283, 4.205, 11.835], [8.978, 0.62, 15.05], [2.638, 1.795, 12.583]]}, "structure_after_r2SCAN": {"cell_angstrom": [10.5, 10.5, 30.0], "elements": "O Si O O Si O O O O O O O Si Si O O Si Si O O Si O O O O O O Si Si O Si Si O Si Si Si O Si O O O Si Si O O O O O Si Si O O Si Si O O O O O O Si O O O O Si O O O O Si O O O O Hf O O Hf O O O O O O O Hf O O O O O O Hf O O O O Hf O O O Hf Hf O O Hf Hf O O O O O O O O Hf O Hf O Hf Hf O Hf O Hf O Hf O Hf Hf O Hf O O Hf O Hf Hf O O Hf O Hf O O O O Y O O Y O O O O O Y Y O Y O O Y Mo Mo O", "tags": "11101010001001110000010010011111101100010101111100010010000101001011001012222211221111222121212211221211112221111112122212222121211121212221121111111111111111111111111", "positions_angstrom": [[2.412, 5.264, 10.331], [1.8, 5.671, 11.781], [1.263, 0.18, 10.72], [10.174, 3.996, 5.452], [6.132, 1.202, 12.003], [6.128, 1.006, 5.93], [5.657, 1.347, 10.451], [4.032, 7.667, 8.553], [0.287, 7.834, 7.768], [8.171, 8.088, 8.117], [5.187, 0.072, 12.706], [9.475, 1.37, 5.843], [5.433, 10.312, 6.824], [3.216, 3.984, 9.739], [9.941, 8.875, 10.1], [9.898, 7.442, 14.654], [9.619, 8.668, 8.518], [2.504, 10.096, 7.086], [2.319, 4.42, 5.83], [2.261, 8.677, 6.284], [0.765, 8.012, 6.223], [7.053, 6.947, 10.283], [1.303, 0.606, 6.713], [10.314, 9.224, 5.612], [7.872, 7.125, 12.941], [5.412, 8.695, 6.506], [7.575, 3.194, 5.754], [3.029, 2.715, 13.755], [4.512, 9.162, 12.22], [4.594, 3.9, 10.586], [6.67, 6.838, 11.896], [0.871, 9.061, 10.966], [9.958, 4.016, 10.031], [4.936, 7.294, 7.249], [5.158, 4.03, 12.107], [1.687, 1.701, 11.165], [6.409, 2.52, 8.056], [6.594, 1.3, 9.117], [6.242, 6.45, 7.696], [2.348, 2.599, 9.975], [8.523, 5.543, 8.676], [8.352, 7.658, 14.445], [10.264, 0.127, 6.497], [8.083, 1.146, 9.692], [0.176, 2.241, 11.551], [3.362, 9.05, 13.313], [6.062, 5.355, 12.183], [5.551, 7.937, 12.255], [9.132, 2.937, 6.16], [0.816, 5.0, 6.084], [6.099, 10.469, 8.307], [1.946, 8.036, 10.33], [6.217, 2.586, 6.431], [9.75, 4.507, 8.55], [2.517, 6.646, 12.735], [9.269, 3.171, 7.764], [0.504, 5.069, 7.682], [4.152, 6.164, 6.372], [0.719, 6.55, 5.52], [4.144, 9.332, 10.655], [3.755, 4.588, 6.603], [8.611, 2.338, 18.528], [2.544, 9.824, 8.678], [3.454, 4.271, 8.167], [0.142, 5.954, 11.611], [7.463, 6.754, 8.689], [3.959, 3.98, 13.203], [7.574, 0.691, 12.418], [3.888, 0.28, 6.683], [4.923, 3.544, 6.104], [3.232, 8.657, 9.538], [9.679, 10.195, 7.96], [8.864, 0.503, 20.661], [2.439, 2.176, 22.348], [-0.287, 2.167, 22.542], [3.843, 7.417, 22.838], [2.471, 0.419, 24.299], [7.723, 0.419, 24.299], [9.933, 3.977, 18.701], [6.461, 7.485, 20.297], [-0.293, 5.664, 22.547], [7.717, 3.918, 24.313], [2.967, 5.777, 18.258], [6.396, 0.59, 20.024], [3.246, 3.994, 20.575], [1.035, 7.552, 20.738], [9.09, 3.914, 22.838], [2.467, 3.916, 24.308], [0.032, 0.412, 24.357], [8.855, 4.027, 12.846], [2.431, 5.662, 22.351], [4.719, 8.002, 16.36], [7.68, 5.662, 22.352], [7.361, 5.739, 20.157], [7.69, 2.178, 22.352], [-0.286, 9.162, 22.539], [6.434, 9.2, 18.318], [1.273, 0.212, 19.936], [1.181, 2.167, 23.93], [7.72, 7.415, 24.303], [3.61, 9.19, 18.544], [5.279, 7.422, 24.368], [2.803, 7.746, 17.187], [6.362, 7.486, 17.288], [5.206, 0.704, 16.776], [7.585, 1.756, 15.156], [3.843, 3.918, 22.837], [6.432, 2.17, 23.935], [4.96, 9.166, 22.546], [1.256, 8.205, 18.364], [6.06, 5.836, 18.298], [8.852, 7.359, 20.779], [8.731, 5.82, 18.623], [8.88, 3.925, 20.677], [2.16, 6.437, 15.722], [0.029, 7.415, 24.363], [2.43, 1.952, 20.2], [5.283, 0.418, 24.36], [9.095, 7.413, 22.835], [5.276, 3.918, 24.366], [7.533, 9.166, 20.153], [3.849, 0.42, 22.834], [2.468, 7.415, 24.305], [6.427, 5.667, 23.938], [4.964, 2.171, 22.545], [7.599, 2.259, 20.283], [4.956, 5.67, 22.552], [2.365, 9.051, 20.218], [2.438, 9.165, 22.35], [2.306, 5.882, 20.32], [2.23, 4.586, 16.338], [7.995, 9.319, 14.51], [1.18, 9.162, 23.93], [4.001, 1.671, 14.55], [7.69, 9.165, 22.35], [10.144, 7.277, 19.265], [0.026, 3.914, 24.364], [9.1, 0.414, 22.832], [6.43, 9.167, 23.932], [9.658, 0.308, 16.404], [0.551, 5.395, 19.583], [1.176, 5.662, 23.934], [3.596, 7.386, 20.695], [4.904, 0.2, 18.73], [0.377, 9.008, 12.442], [2.006, 3.3, 14.829], [6.335, 3.852, 20.068], [0.46, 4.246, 17.04], [1.428, 7.945, 14.132], [2.301, 9.152, 15.831], [4.199, 3.899, 16.606], [4.606, 4.232, 18.738], [6.007, 2.723, 12.585], [1.447, 4.192, 12.505], [7.428, 7.104, 15.66], [3.867, 2.028, 18.795], [9.925, 0.846, 13.692], [10.027, 0.544, 18.721], [4.128, 9.975, 15.188], [9.07, 9.003, 18.822], [5.559, 2.507, 15.707], [3.69, 0.273, 20.687], [0.795, 2.578, 19.238], [9.277, 0.479, 11.323], [10.194, 4.135, 11.842], [8.766, 0.453, 14.91], [2.572, 1.763, 12.493]]}, "run_times": ["melt and quench of 2 cells with the learned potential PET-MAD, 64 runs (167 atoms): 3,238 to 5,527 s each on 4 vCPUs (AMD EPYC, Intel Xeon).", "r²SCAN relaxation, 128 runs (167 atoms): 131 to 953 s each on 16 vCPUs (AMD EPYC, Intel Xeon).", "HSE06 single point, 4 runs (167 atoms): 482 to 805 s each on 16 vCPUs (AMD EPYC, Intel Xeon)."]}